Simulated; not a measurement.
{"formula": "Na3Mg2NpS6", "space_group": "C2/m", "property": "relaxed structure and formation energy", "method": {"name": "r²SCAN", "program": "dft", "known_error": "On compounds of Pa to Cm in our tests, with or without rVV10, it missed over 50 measured formation enthalpies by 0.07 to 0.08 eV per atom and 147 volumes by 2.2% on average."}, "notes": ["A learned potential took the relaxation's first steps, and DFT finished it. No distortion of lower symmetry was looked for, except any that an order of spins or orbitals brings, so the crystal may be unstable against one.", "The values with spin–orbit coupling rest on a further run, with no atom moved and the spins started along c. All the others leave it out. With Pa to Cm we haven't tested the coupling's effect on the formation energy against measurement, and it can differ much between functionals and between programs.", "The hull is built from a list of measured and predicted phases of these elements, in the same method. Most of those were relaxed by a learned potential and then loosely by DFT, which in a few left the potential's cell as it was.", "In our tests the cohesive energies of Th to Cm missed by up to 1 eV per atom.", "A label such as Na1 counts that element's sites, in the structure's order.", "The formation energy is relative to bcc Na, hcp Mg, α-Np and orthorhombic S₈.", "Our list of phases has no other structure of this formula, so none was compared.", "A partly filled 5f shell has several states in r²SCAN, and a calculation can end in one that is up to 0.1 eV per atom above the lowest, with another gap and another ranking of the magnetic orders.", "The moments on neptunium are the spins alone, without the orbital moment, which opposes the spin and is usually as large or larger. The real moments on neptunium, and their order, may be quite different, or they may vanish.", "Neptunium has no stable isotope, so this crystal is radioactive.", "With spin–orbit coupling a gap in r²SCAN is usually too narrow, so it needn't be nearer the real one than the gap without.", "r²SCAN can choose the wrong magnetic order, or give one to a crystal that really has none."], "structure": {"cell": {"a": 6.574, "b": 11.393, "c": 6.968, "beta": 108.3}, "sites": [["Na", "2a", 0, 0, 0], ["Na", "4g", 0, 0.3321, 0], ["Mg", "4h", 0, 0.1667, 0.5], ["Np", "2d", 0, 0.5, 0.5], ["S", "4i", 0.2422, 0, 0.7201], ["S", "8j", 0.2393, 0.3342, 0.7208]], "relaxed_in": "r²SCAN", "before_relaxation": {"source": "a calculated one from the Alexandria database", "space_group": "C2/m", "cell": {"a": 6.606, "b": 11.447, "c": 7.007, "beta": 108.31}, "sites": [["Na", "2a", 0, 0, 0], ["Na", "4g", 0, 0.3324, 0], ["Mg", "4h", 0, 0.1666, 0.5], ["Np", "2d", 0, 0.5, 0.5], ["S", "4i", 0.242, 0, 0.7179], ["S", "8j", 0.2383, 0.3345, 0.7189]]}}, "values": {"formation_energy_eV_per_atom": -1.58, "energy_above_hull_meV_per_atom": 19, "cohesive_energy_eV_per_atom": 3.97, "band_gap_eV": 0.91, "gap_is_direct": true, "least_direct_gap_eV": 0.91, "density_g_per_cm3": 3.67, "volume_Å3_per_atom": 20.65, "magnetic_order": "antiferromagnetic", "kind_of_order_is_decided_in_this_method": true, "net_moment_μB_per_formula_unit": 0.0, "formation_energy_with_spin_orbit_eV_per_atom": -1.586, "band_gap_with_spin_orbit_eV": 0.67, "dimensions_of_bonding": 3, "is_polar": false, "nearest_neighbours_Å": {"Np–S": 2.62, "Mg–S": 2.64, "Na–S": 2.86}, "neighbours": {"Na1": "6 S (4 at 2.86 and 2 at 2.88 Å) [NaS₆ octahedron, angles 83 to 97°]", "Na2": "6 S (2 at 2.86 and 4 at 2.87 Å) [NaS₆ octahedron, angles 82 to 97°]", "Mg": "6 S at 2.64 Å [MgS₆ octahedron]", "Np": "6 S (2 at 2.62 and 4 at 2.63 Å) [NpS₆ octahedron]", "S1": "1 Np at 2.62 Å, 2 Mg at 2.64 Å and 3 Na (2 at 2.87 and 1 at 2.88 Å)", "S2": "1 Np at 2.63 Å, 2 Mg at 2.64 Å and 3 Na (2 at 2.86 and 1 at 2.87 Å)"}, "shortest_distances_of_other_pairs_Å": {"Na–Na": 3.78, "Mg–Mg": 3.8, "Mg–Np": 3.8, "Na–Mg": 3.96, "Na–Np": 3.97}, "lowest_mixture_of_other_formulas": [{"formula": "Na2NpS3", "space_group": "C2/m", "share_of_atoms": 0.5, "formation_energy_eV_per_atom": -1.746, "structure_is_by_analogy": true}, {"formula": "MgS", "space_group": "Fm-3m", "share_of_atoms": 0.222, "formation_energy_eV_per_atom": -1.677, "structure_is_from": "the Materials Project"}, {"formula": "Na2Mg2S3", "space_group": "C2/c", "share_of_atoms": 0.194, "formation_energy_eV_per_atom": -1.517, "structure_is_from": "OQMD"}, {"formula": "NaS2", "space_group": "I-42d", "share_of_atoms": 0.083, "formation_energy_eV_per_atom": -0.709, "structure_is_from": "the Materials Project"}], "energy_above_that_mixture_meV_per_atom": 19}, "notes_on_the_results": {"notes": ["Through its 6 S, each Na shares edges with 6 Na, 4 Mg and 2 Np, and corners with 4 Mg and 2 Np. Through its 6 S, Mg shares edges with 6 Na, 3 Mg and 3 Np, and corners with 6 Na. Through its 6 S, Np shares edges with 6 Na and 6 Mg, and corners with 6 Na.", "Its gap is called direct or indirect in the zone of the magnetic cell, which is twice as large as the crystal's primitive cell and folds its bands. r²SCAN puts the filled 5f levels of neptunium too high and the empty ones too low, so the real gap may be much wider than r²SCAN's.", "A run with spin–orbit coupling can settle in several states, so it was started both afresh and from the saved density of a run without the coupling. The start from the density gives the values with the coupling, since it ended 25 meV per Np atom below the fresh start, which had a gap of 0.66 eV. These starts can't rule out a still lower state. Each run that read the density was on the DFT code, and its time includes a repeat of the run that saved it."]}, "run_times": {"relaxation_and_ground_state": ["The learned potential PET-OMat, first guess at the structure, which DFT may not use (12 atoms): 8 s on 4 vCPUs (AMD EPYC).", "r²SCAN single point, 2 runs (12 atoms): 22 s (100 k-points, light settings) and 44 s (36 k-points, spin-polarised) on 4 vCPUs (Intel Xeon).", "r²SCAN single point, 14 runs (spin-polarised): from 10 s (12 atoms, 100 k-points, light settings) to 83 s (24 atoms, 96 k-points) on 16 vCPUs, summing to 6.7 min.", "r²SCAN relaxation (12 atoms, 100 k-points, spin-polarised, 6 steps): 62 s on 16 vCPUs (AMD EPYC).", "r²SCAN single point with band energies, 4 runs (24 atoms, spin-polarised): from 19 s (30 k-points, bands at 11 k-points) to 68 s (96 k-points, bands at 31 k-points) on 16 vCPUs, summing to 2.8 min.", "r²SCAN+SOC single point with band energies, 4 runs (24 atoms, 30 k-points): from 3.1 min (bands at 11 k-points) to 37 min (with a search for the band edges over many further k-points) on 16 vCPUs, summing to 66 min.", "Together these used 21 vCPU-hours."]}}